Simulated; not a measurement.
{"formula": "Pt2ZnIn2", "space_group": "P-3m1", "property": "orbital make-up of the electronic states", "method": {"name": "r²SCAN, with Löwdin's projections of the states", "program": "our DFT code", "known_error": "In our tests on 61 crystals, our DFT code and VASP agreed within 0.05 eV on a centre and 1 point on a share nine times in ten, but another choice of orbitals often changes a share by 10 to 60% of itself, and typically moves a centre by 0.1 eV, or by 0.3 for an early metal's d and 0.7 for a metal's p."}, "notes": ["Our DFT code projects the states on free atoms' orbitals, made orthogonal by Löwdin's method, and our own script averages over energy, so counts and shares are approximate.", "A shell's centre is the mean energy of the middle 80% of its filled states, over all its element's atoms, and its marks are the means around their 10% and 90% points. Its count includes its share of the bonds, so a formally empty shell has one too.", "In our tests against measurement (in arXiv:1505.05245 and arXiv:2007.11150), r²SCAN put the d states of Zn and Cd 1.6 to 3.2 eV too high.", "Energies are from the Fermi level, and states are counted down to −12 eV, or −17 for Zn 3d, In 5s and In 5p. A shell may have gaps between its marks, so its centre is a mean and needn't be a level. Weight in a distant band can pull a mark far out, and the centre too.", "Densities of states are of both spins, and are converged to about 5%, except beside narrow peaks and in dips. Those at the Fermi level are averaged over about 0.1 eV, so beside a steep edge they take in its tail.", "The rest of the states lies in shells that aren't named, such as most elements' outer s, or in no orbital, as between the atoms. Most metals' empty p shells aren't projected on, so their neighbours' counts and shares take in part of that weight.", "These states are calculated without spin–orbit coupling, which would split In 5p and Pt 5d."], "values": {"filled_shells": {"Pt 5d": {"electrons_per_atom": 9.2, "centre_eV": -3.35, "lower_mark_eV": -5.4, "upper_mark_eV": -1.8}, "Zn 3d": {"electrons_per_atom": 10.0, "centre_eV": -7.32, "lower_mark_eV": -7.6, "upper_mark_eV": -6.5}, "In 5s": {"electrons_per_atom": 1.1, "centre_eV": -6.36, "lower_mark_eV": -9.0, "upper_mark_eV": -2.0}, "In 5p": {"electrons_per_atom": 2.2, "centre_eV": -3.75, "lower_mark_eV": -7.7, "upper_mark_eV": -0.6}}, "states_at_the_fermi_level_per_eV_per_atom": 0.28, "mean_states_per_eV_per_atom_in_ranges_from_the_fermi_level": {"−1.5 to 0 eV": 0.39, "−0.3 to 0 eV": 0.32, "0 to 0.3 eV": 0.26, "0 to 1.5 eV": 0.21}, "shares_at_the_fermi_level_percent": {"In 5p": 42, "Pt 5d": 28, "In 5s": 8, "Zn 3d": 1, "the rest": 21}, "states_at_the_fermi_level_per_eV_per_atom_of_its_element": {"Pt 5d": 0.2, "Zn 3d": 0.01, "In 5s": 0.059, "In 5p": 0.29}}, "structure": {"cell": {"a": 4.384, "c": 5.581}, "sites": [["Pt", "2d", "1/3", "2/3", 0.1542], ["Zn", "1a", 0, 0, 0], ["In", "2d", "1/3", "2/3", 0.6504]], "relaxed_in": "r²SCAN", "starting_structure": "a calculated one from the Alexandria database"}, "ground_state": {"method": "r²SCAN", "program": "our DFT code", "energy_above_hull_meV_per_atom": 30, "magnetic_order": "none"}, "notes_on_the_results": {"notes": ["Within 1.5 eV of the Fermi level the density of states, per eV and atom and averaged over about 0.1 eV, is highest (0.47) at −1.10 eV. Within 1.5 eV of the Fermi level it is lowest (0.18) at +0.80 eV."]}, "run_times": {"this_property": ["Our DFT code, r²SCAN single point with density of states (5 atoms, 567 k-points, 3,468-point k-mesh for the density of states): 27 s on 4 vCPUs (AMD EPYC)."]}}